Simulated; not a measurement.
{"formula": "Zr6NiPb2", "space_group": "P-62m", "property": "Bader charges", "method": {"name": "r²SCAN, with Bader's analysis of the density", "program": "our DFT code", "known_error": "In our tests on over 100 crystals, our DFT code's and VASP's mean charges of an element differed by 0.01 e in the median, and by about 0.3 e at most, in perchlorates, where our DFT code's match a calculation with all the electrons."}, "notes": ["A Bader charge is not an oxidation state: in a salt it's usually smaller, and in an alloy it also counts how the atoms share the space.", "Our own script averages the atoms' charges, and gives any maximum of the density on a bond between two like atoms of a non-metal or metalloid to those atoms.", "Electrons between the atoms, as in an electride, count as an atom's unless the density has a maximum there.", "The values leave out spin–orbit coupling."], "structure": {"cell": {"a": 7.972, "c": 3.607}, "sites": [["Zr", "3f", 0.393, 0, 0], ["Zr", "3g", 0.7613, 0, 0.5], ["Ni", "1a", 0, 0, 0], ["Pb", "2d", "1/3", "2/3", 0.5]], "relaxed_in": "r²SCAN", "starting_structure": "a calculated one from the Alexandria database"}, "values": {"mean_charges_e": {"Zr": 0.94, "Ni": -2.22, "Pb": -1.71}, "mean_basin_volumes_Å3": {"Zr": 18.9, "Ni": 22.4, "Pb": 31.4}}, "ground_state": {"method": "r²SCAN", "program": "our DFT code", "energy_above_hull_meV_per_atom": 0, "magnetic_order": "none"}, "run_times": {"this_property": ["Our DFT code, r²SCAN single point with Bader charges (9 atoms, 686 k-points): 76 s on 4 vCPUs (Intel Xeon)."]}}